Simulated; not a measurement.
{"title": "A matched pair for the selective deposition of HfO₂: Hf(NMe₂)₄, with Si(nPr)(OMe)₃ as the inhibitor, on W(110) and on Si₃N₄", "precursor": "Hf(NMe₂)₄ [tetrakis(dimethylamido)hafnium]", "inhibitor": "Si(nPr)(OMe)₃ [trimethoxy(propyl)silane]", "co-reactant": "H₂O [water]", "series": ["Selective deposition: each precursor, after Si(nPr)(OMe)₃ [trimethoxy(propyl)silane], on two surfaces. The first is bare W(110), and the second is amorphous Si₃N₄ with 4.3 NH₂ and 4.3 NH per nm²", "Selective deposition: Hf(NMe₂)₄ [tetrakis(dimethylamido)hafnium], after each inhibitor, on two surfaces. The first is bare W(110), and the second is amorphous Si₃N₄ with 4.3 NH₂ and 4.3 NH per nm²", "Selective deposition: Hf(NMe₂)₄ [tetrakis(dimethylamido)hafnium], after Si(nPr)(OMe)₃ [trimethoxy(propyl)silane], on two surfaces. The first is bare W(110), and the second is each member in turn"], "method": "Plane-wave PAW DFT, on periodic slabs. Learned potentials quenched any glass and proposed the poses and paths, and r²SCAN+rVV10 refined the lowest, so it gives the structures, bond lengths and charges. The other functionals' energies are single points on those structures, with hybrids only where the slab has a gap. A lower pose or path may exist, and only a few sorts of first reaction were searched. On a layer those were up to three sorts at what is left of the surface, and one attack on the inhibitor.", "known_errors": "Such calculations failed our test of whether they predict a measured selectivity. A kinetic rule, which we fixed beforehand, turned their energies into a call of growth on one surface, on the other, or with no selectivity. It was right for 22 of 50 published cases (44%), where always saying “no selectivity” is right for 25. Of the 25 selective cases it got 6 and had 3 backwards, and it called 9 of the other 25 selective. Where all the functionals agreed it was right for 19 of 38. On 24 further cases it got 11, as does that same guess. This tests the slabs, the energies and that rule together, and says nothing of any one energy's accuracy. The simpler comparisons of rates that are given here weren't tested themselves, and neither they nor the methods' agreement should be read as a forecast of whether or where a film grows. Each surface is one small, ideal patch, which is taken to stay as it is. A rate is that of the most reactive site that was found, however scarce, so a face with few such sites can seem as reactive as one with many. Steps, grain boundaries, dirt, later reactions, the precursor's decomposition in the gas and the growth of nuclei are left out, so a ratio of first steps' rates isn't a film's selectivity. This method's transition states missed our check against measurements: r²SCAN+rVV10 put 18 of 19, mostly of small molecules on silicon and metals, lower against the gas than experiments do, and was off by 0.38 eV on average (76% of their mean size, or 3.7 decades in a rate at 250 °C), and rev-vdW-DF2 by 0.30 eV (59%). A second check judged r²SCAN+rVV10's mean errors by pass marks that we fixed beforehand. Its measurements are mostly of small molecules, and its desorptions mostly of weakly bound ones, near 200 K. The 55 free-energy barriers to desorption from metals were 22% off, mostly too high, which passes, but is no better than guessing one value for all (rev-vdW-DF2 was 30% off, mostly too low, and misses). Without Au and Ag r²SCAN+rVV10's error is 32%, which would miss. The 31 on bare oxides and graphite were 18% off, which passes (rev-vdW-DF2 was 29% off, and misses). The 20 prefactors of desorption were 1.5 decades off, mostly too high, which only just passes, but is no better than guessing one value for all. The 16 free-energy barriers to a first reaction on metals were 26% off, mostly too low, which misses (rev-vdW-DF2 was 26% off, mostly too low, and misses). The 14 free-energy barriers to a layer's decomposition on metals were 51% off, mostly too high, which misses, and is no better than guessing one value for all (rev-vdW-DF2 was 50% off, and misses). The worst was four times too high, in a perfect layer that left its fragments no free site, and 3 more layers gave no value. The 10 chances that a precursor reacts at a collision were 4.2 decades off, too high in 8, which misses, and is no better than guessing one value for all (rev-vdW-DF2 was 4.0 decades off, too high in 8, and misses). About half of those references are our estimates from the dose that saturates a face, whereas the calculation is for its best site. The 12 chances that H₂ or CH₄ reacts at a collision with a metal were 1.6 decades off, too high in 12, which passes (rev-vdW-DF2 was 1.0 decades off, too high in 10, and passes). The 43 full layers' densities were 27% off, which misses. On metals the outcome was right for 42 of 43 molecules that react on heating, and 18 of 27 that leave whole, which misses. Another 5 of its slowest cases hadn't ended. No rate was checked for a precursor of Mo, Ru or Hf, on a native oxide, or for any precursor on a layer. The Si₃N₄ slab isn't in its lowest form. The values here count from the slab as it was prepared, unless they say otherwise.", "definitions": "Energies are electronic ones, in eV, with no zero-point term. A binding energy, a top and a reaction energy count from the surface and the molecule apart, and are negative where they lie lower. A reaction's top is its highest saddle, or what stands in for one, and its products may lie higher still. Its barrier is that top above the whole molecule's bound state, as it's given. No barrier was searched between that state and the gas or a path's start, so the desorption barrier is taken as the binding's size. A reaction's values are those of the site where its path was followed, and its product may lie lower at another. A table of the fastest reaction's rates takes each method's own fastest at each temperature. But on a layer each reaction's way in from the gas was followed too, and gives the top where it's the harder step. A layer's loss counts from the intact layer, with any co-reactant apart. It's that of one of the better-held molecules, so a weaker one may go sooner, and the last ones later. A method that has no value for it is given r²SCAN+rVV10's in the fates. Those and the uptakes are a freshly dosed layer's, before any co-reactant. A star marks what is bound to the surface, and ·H a molecule or ligand that has taken up a hydrogen.", "rates": {"about": "Rates are by transition-state theory, from each named method's energies on r²SCAN+rVV10's structures, with a value for each temperature. The spread is the range of the methods' logarithms. rev-vdW-DF2 and optB88-vdW are close kin, so their agreement shows little. Gases are ideal, with their translation, rigid rotation, symmetry number and spin. Calculated vibrations are r²SCAN+rVV10's harmonic ones, of the whole molecule and of the surface's light atoms that it engages. A small imaginary one counts as real, and any under 50 cm⁻¹ is raised to that. Estimated vibrations come from a rule of ours, which turns a gas's rigid motions into soft vibrations and is fitted to calculated ones, so their prefactors are only typical ones. On 919 calculated states, most of them outside that fit, it misses the free energy's thermal part by 12% on average (about 13-fold in a rate at 280 °C), and by far more with bulky ligands, so it's shifted to match a like calculated state where there is one. For a bulky precursor that is bonded or reacting on an insulator's layer, that shift instead comes from fits of ours to how tightly its structure is held, made on about 4,000 calculated states. With each face left out in turn, they miss those states' thermal part by 5% on average (about threefold in a rate at 250 °C). They're less sure in the most crowded states, and at a top that is no saddle. On a conductor's layer the same fits are used, and are less sure, since they were made on insulators. They're corrected there by half of their mean miss on the clean face, for that precursor or else for others. Every site is taken to cover 0.2 nm², to match the calculated one, to ignore its neighbours and to trap each molecule that strikes it while it's empty. Desorption follows from that by detailed balance. “At once” marks a constant over kT/h, about 10¹³ s⁻¹, where this theory fails and no spread is given. A reaction's rate is how fast an unreacted site is converted for good, if that were its only reaction. A product can fall back until its by-product leaves, or until a further step uses it up, which is assumed to take a second. Only the time that a site spends unreacted is counted, so a rate can exceed that step's. A layer's group that leaves as a molecule counts as lost only once it's in the gas. An H atom that splits off an arriving molecule on a metal is assumed not to return. The rate includes the wait for a molecule, so it can't exceed the collisions, and methods that all reach that limit may still differ on the barrier. Tunnelling, other conformers and a weakly bound molecule's free gliding are left out, so the spread isn't the whole error. These are single steps on an ideal face, and not rates of growth.", "celsius": [150, 250, 350], "pressures_Pa": {"precursor": 10, "inhibitor": 100, "co-reactant": 100}}, "surfaces": {"W(110)": {"is": "bare W(110)", "work_function_eV": {"r²SCAN+rVV10": 4.99}}, "Si₃N₄": {"is": "amorphous Si₃N₄ with 4.3 NH₂ and 4.3 NH per nm²", "note": "This is one patch of 1.2 nm² of one glass, whose sites differ from each other and from other patches'. Its top has tetrahedra that share an edge, which may be unusually reactive.", "slab's_band_edges_from_the_vacuum_eV": {"r²SCAN+rVV10": {"highest_filled": -4.53, "lowest_empty": -0.76}, "HSE06-D3(BJ)": {"highest_filled": -5.15, "lowest_empty": -0.75}}}}, "precursor_on_the_clean_surfaces": {"W(110)": {"cell": "1.13 nm², 64 atoms before the gas, 3×3 k-points and 510 eV", "whole_molecule": {"held_by": "3 bonds between its Hf and the face's W and 3 bonds between its N and the face's W", "shortest_distances_Å": {"its Hf to the face's W": 2.97, "its N to the face's W": 2.3}, "its_most_stretched_bond": "Hf–N, by 7%", "bader_charge_of_the_bound_molecule_e": -0.37, "binding_energy_eV": {"r²SCAN+rVV10": -4.02, "rev-vdW-DF2": -3.41, "optB88-vdW": -3.36, "spread": "0.66 eV (16%)"}, "vibrations": "calculated", "desorption": {"log10_prefactor_per_second_at_250_C": 23.8, "log10_rate_constant_per_second": {"r²SCAN+rVV10": [-23.7, -14.6, -8.5], "rev-vdW-DF2": [-16.6, -8.8, -3.6], "optB88-vdW": [-15.9, -8.3, -3.2], "spread": [7.8, 6.3, 5.3]}}}, "fastest_reaction_by_r²SCAN+rVV10_at_250_C": {"equation": "Hf(NMe₂)₄ → C₈H₂₃HfN₄* + H*, by C–H scission", "sort": "scission of one of its C–H bonds", "lengths_at_its_top_Å": {"C–H, parting": 1.48}, "bader_charge_of_the_gas's_atoms_at_its_end_e": -1.24, "barrier_eV": {"r²SCAN+rVV10": 0.4, "rev-vdW-DF2": 0.37, "optB88-vdW": 0.44, "spread": "0.07 eV (18%)"}, "top_eV": {"r²SCAN+rVV10": -3.62, "rev-vdW-DF2": -3.04, "optB88-vdW": -2.92, "spread": "0.70 eV (19%)"}, "reaction_energy_eV": {"r²SCAN+rVV10": -4.89, "rev-vdW-DF2": -4.13, "optB88-vdW": -3.96, "spread": "0.93 eV (19%)"}, "vibrations": "calculated", "log10_prefactor_per_second_at_250_C": 13.2}, "log10_rate_of_the_fastest_reaction_per_site_per_second": {"r²SCAN+rVV10": [4.1, 4.1, 4.0], "rev-vdW-DF2": [4.1, 4.1, 4.0], "optB88-vdW": [4.1, 4.1, 4.0], "spread": [0.0, 0.0, 0.0]}, "other_reactions": [{"equation": "Hf(NMe₂)₄ → Hf(NMe₂)₃* + NMe₂*", "doubts": ["Some of these results are doubtful; see the notes after them."], "r²SCAN+rVV10": {"top_eV": -3.58, "reaction_energy_eV": -4.24}, "notes_on_the_results": {"doubts": ["At 250 °C its product mostly falls back.", "One of its bonds parts where no saddle was located, so its saddle is that of another stage."]}}]}, "Si₃N₄": {"cell": "1.16 nm², 105 atoms before the gas, 1×1 k-points and 510 eV", "doubts": ["Some of these results are doubtful; see the notes after them."], "whole_molecule": {"held_by": "1 bond between its N and the face's Si and 2 bonds between its Hf and the face's N", "shortest_distances_Å": {"its N to the face's Si": 1.94, "its Hf to the face's N": 2.43}, "its_most_stretched_bond": "Hf–N, by 20%", "bader_charge_of_the_bound_molecule_e": -0.08, "binding_energy_eV": {"r²SCAN+rVV10": -1.25, "rev-vdW-DF2": -0.98, "optB88-vdW": -1.29, "HSE06-D3(BJ)": -1.34, "ωB97M-V": -1.46, "spread": "0.48 eV (38%)"}, "vibrations": "calculated", "desorption": {"log10_prefactor_per_second_at_250_C": 23.6, "log10_rate_constant_per_second": {"r²SCAN+rVV10": [10.5, 13.0, "at once"], "rev-vdW-DF2": ["at once", "at once", "at once"], "optB88-vdW": [9.9, 12.6, "at once"], "HSE06-D3(BJ)": [9.3, 12.1, "at once"], "ωB97M-V": [7.9, 10.9, 13.0]}}}, "fastest_reaction_by_r²SCAN+rVV10_at_250_C": {"equation": "N–H* + Hf(NMe₂)₄ → N–Hf(NMe₂)₃* + HNMe₂", "doubts": ["Some of these results are doubtful; see the notes after them."], "sort": "exchange of its NMe₂ with the face's N–H", "lengths_at_its_top_Å": {"N–H, parting": 1.32, "H–N, forming": 1.27, "Hf–N, forming": 2.56}, "barrier_eV": {"r²SCAN+rVV10": 0.34, "rev-vdW-DF2": 0.35, "optB88-vdW": 0.35, "HSE06-D3(BJ)": 0.41, "ωB97M-V": 0.47, "spread": "0.13 eV (38%)"}, "top_eV": {"r²SCAN+rVV10": -0.91, "rev-vdW-DF2": -0.63, "optB88-vdW": -0.94, "HSE06-D3(BJ)": -0.93, "ωB97M-V": -0.99, "spread": "0.36 eV (40%)"}, "reaction_energy_with_the_by_product_in_the_gas_eV": {"r²SCAN+rVV10": -0.33, "rev-vdW-DF2": -0.21, "optB88-vdW": -0.4, "HSE06-D3(BJ)": -0.52, "ωB97M-V": -0.39, "spread": "0.31 eV (94%)"}, "the_same_with_the_product_settled_to_a_lower_form_which_the_rates_do_not_use_eV": {"r²SCAN+rVV10": -1.11, "rev-vdW-DF2": -0.92, "optB88-vdW": -1.14, "HSE06-D3(BJ)": -1.28, "ωB97M-V": -1.27, "spread": "0.36 eV (32%)"}, "desorption_barrier_of_the_by_product_eV": {"r²SCAN+rVV10": 0.65, "rev-vdW-DF2": 0.51, "optB88-vdW": 0.64, "HSE06-D3(BJ)": 0.53, "ωB97M-V": 0.73, "spread": "0.22 eV (34%)"}, "vibrations": "calculated", "log10_prefactor_per_second_at_250_C": 13.1, "notes_on_the_results": {"doubts": ["A neighbouring proton served, and at the path's end its group hasn't got the reacting group's own in return.", "On its path the molecule comes near its periodic image, so the values include that contact."]}}, "log10_rate_of_the_fastest_reaction_per_site_per_second": {"r²SCAN+rVV10": [3.3, 1.8, 0.5], "rev-vdW-DF2": [0.6, -0.8, -1.7], "optB88-vdW": [3.8, 2.1, 0.8], "HSE06-D3(BJ)": [3.8, 2.1, 0.7], "ωB97M-V": [3.9, 2.6, 1.1], "spread": [3.3, 3.4, 2.8]}, "other_reactions": [{"equation": "Hf(NMe₂)₄ → HfC₈H₂₄N₄*, with new covalent bonds, with further changes of bonds", "doubts": ["Some of these results are doubtful; see the notes after them."], "r²SCAN+rVV10": {"top_eV": 0.07, "reaction_energy_eV": -2.14}, "notes_on_the_results": {"doubts": ["Bonds other than its own changed too, and the energies include that.", "Its reaction energy is that of a lower form of the product, to which no way was calculated."]}}], "notes_on_the_results": {"doubts": ["The bound molecule has a bond far longer than in the gas (Hf–N, by 20%), so it's only loosely called whole."]}}}, "inhibitor_on_the_clean_surfaces": {"W(110)": {"cell": "1.13 nm², 64 atoms before the gas, 3×3 k-points and 540 eV", "doubts": ["Some of these results are doubtful; see the notes after them."], "whole_molecule": {"held_by": "2 bonds between its Si and the face's W and 4 bonds between its O and the face's W", "shortest_distances_Å": {"its Si to the face's W": 2.61, "its O to the face's W": 2.15}, "its_most_stretched_bond": "Si–O, by 26%", "bader_charge_of_the_bound_molecule_e": -0.95, "binding_energy_eV": {"r²SCAN+rVV10": -2.41, "rev-vdW-DF2": -2.03, "optB88-vdW": -2.0, "spread": "0.41 eV (17%)"}, "vibrations": "calculated", "desorption": {"log10_prefactor_per_second_at_250_C": 21.8, "log10_rate_constant_per_second": {"r²SCAN+rVV10": [-6.4, -1.0, 2.6], "rev-vdW-DF2": [-1.8, 2.7, 5.8], "optB88-vdW": [-1.5, 3.0, 6.0], "spread": [4.9, 4.0, 3.4]}}}, "fastest_reaction_by_r²SCAN+rVV10_at_250_C": {"equation": "Si(nPr)(OMe)₃ → C₆H₁₅O₃Si* + H*, by C–H scission", "doubts": ["Some of these results are doubtful; see the notes after them."], "sort": "scission of one of its C–H bonds", "lengths_at_its_top_Å": {"C–H, parting": 1.46}, "bader_charge_of_the_gas's_atoms_at_its_end_e": -1.93, "barrier_eV": {"r²SCAN+rVV10": 0.49, "rev-vdW-DF2": 0.49, "optB88-vdW": 0.56, "spread": "0.07 eV (14%)"}, "top_eV": {"r²SCAN+rVV10": -1.93, "rev-vdW-DF2": -1.54, "optB88-vdW": -1.44, "spread": "0.49 eV (25%)"}, "reaction_energy_eV": {"r²SCAN+rVV10": -3.48, "rev-vdW-DF2": -2.91, "optB88-vdW": -2.77, "spread": "0.71 eV (20%)"}, "vibrations": "calculated and estimated", "log10_prefactor_per_second_at_250_C": 13.6, "notes_on_the_results": {"doubts": ["In its product's settled form a further bond (Si–O) is 53% longer than in the gas, and so has all but parted.", "Its reaction energy is that of a lower form of the product, to which no way was calculated."]}}, "log10_rate_of_the_fastest_reaction_per_site_per_second": {"r²SCAN+rVV10": [5.3, 5.3, 5.2], "rev-vdW-DF2": [5.3, 5.3, 5.2], "optB88-vdW": [5.3, 5.3, 5.2], "spread": [0.0, 0.0, 0.0]}, "other_reactions": [{"equation": "Si(nPr)(OMe)₃ → Si(nPr)(OMe)₂* + OMe*", "doubts": ["Some of these results are doubtful; see the notes after them."], "r²SCAN+rVV10": {"top_eV": -2.28, "reaction_energy_eV": -3.14}, "notes_on_the_results": {"doubts": ["Its reaction energy is that of a lower form of the product, to which no way was calculated."]}}], "notes_on_the_results": {"doubts": ["The bound molecule has a bond far longer than in the gas (Si–O, by 26%), so it's only loosely called whole."]}}, "Si₃N₄": {"cell": "1.16 nm², 105 atoms before the gas, 1×1 k-points and 540 eV", "whole_molecule": {"held_by": "3 hydrogen bonds between its O and the face's H", "shortest_distances_Å": {"its O to the face's H": 2.13}, "bader_charge_of_the_bound_molecule_e": -0.01, "binding_energy_eV": {"r²SCAN+rVV10": -0.92, "rev-vdW-DF2": -0.81, "optB88-vdW": -1.1, "HSE06-D3(BJ)": -0.98, "ωB97M-V": -1.02, "spread": "0.29 eV (32%)"}, "vibrations": "calculated", "desorption": {"log10_prefactor_per_second_at_250_C": 19.6, "log10_rate_constant_per_second": {"r²SCAN+rVV10": [10.0, 11.8, 13.1], "rev-vdW-DF2": [11.3, 12.9, "at once"], "optB88-vdW": [7.8, 10.1, 11.6], "HSE06-D3(BJ)": [9.3, 11.3, 12.6], "ωB97M-V": [8.8, 10.9, 12.3], "spread": [3.5, 2.8, null]}}}, "fastest_reaction_by_r²SCAN+rVV10_at_250_C": {"equation": "N–H* + Si(nPr)(OMe)₃ → N–Si(nPr)(OMe)₂* + MeOH", "sort": "exchange of its OMe with the face's N–H", "lengths_at_its_top_Å": {"N–H, parting": 1.06, "Si–O, parting": 2.54, "H–O, forming": 1.56, "Si–N, forming": 1.83}, "barrier_eV": {"r²SCAN+rVV10": 1.37, "rev-vdW-DF2": 1.28, "optB88-vdW": 1.34, "HSE06-D3(BJ)": 1.37, "ωB97M-V": 1.48, "spread": "0.20 eV (15%)"}, "top_eV": {"r²SCAN+rVV10": 0.45, "rev-vdW-DF2": 0.47, "optB88-vdW": 0.24, "HSE06-D3(BJ)": 0.4, "ωB97M-V": 0.47, "spread": "0.23 eV (51%)"}, "reaction_energy_with_the_by_product_in_the_gas_eV": {"r²SCAN+rVV10": -0.14, "rev-vdW-DF2": -0.08, "optB88-vdW": -0.25, "HSE06-D3(BJ)": -0.33, "ωB97M-V": -0.2, "spread": "0.25 eV (179%)"}, "desorption_barrier_of_the_by_product_eV": {"r²SCAN+rVV10": 0.53, "rev-vdW-DF2": 0.48, "optB88-vdW": 0.59, "HSE06-D3(BJ)": 0.5, "ωB97M-V": 0.55, "spread": "0.11 eV (21%)"}, "vibrations": "calculated", "log10_prefactor_per_second_at_250_C": 10.9}, "log10_rate_of_the_fastest_reaction_per_site_per_second": {"r²SCAN+rVV10": [-9.3, -8.2, -7.5], "rev-vdW-DF2": [-9.6, -8.5, -7.7], "optB88-vdW": [-6.8, -6.2, -5.8], "HSE06-D3(BJ)": [-8.7, -7.7, -7.0], "ωB97M-V": [-9.5, -8.4, -7.6], "spread": [2.8, 2.3, 1.9]}}}, "inhibitor_layers": {"W(110)": {"form": "a layer of SiC₅H₁₃O₂ and CH₂O from Si(nPr)(OMe)₃, held by Si–W and O–W bonds (Si(nPr)(OMe)₃ → SiC₅H₁₃O₂* + CH₂O* + ½ H₂)", "doubts": ["Some of these results are doubtful; see the notes after them."], "molecules_in_the_cell": 3, "molecules_per_nm2": 2.0, "height_Å": 6.3, "bonds_to_the_face_of_its_largest_fragment": {"Si–W": {"for_each_molecule": 1.0, "mean_Å": 2.51}, "O–W": {"for_each_molecule": 2.0, "mean_Å": 2.21}}, "share_of_the_face_hidden_from_above": 0.98, "widest_opening_from_above_Å": 0.8, "widest_opening_with_one_missing_Å": 5.0, "energy_of_adding_the_first_eV": {"r²SCAN+rVV10": -2.94, "rev-vdW-DF2": -2.58, "optB88-vdW": -2.53, "spread": "0.41 eV (14%)"}, "loss_by_heat": {"equation": "C₅H₁₃O₂Si* → C₃H₇* + C₂H₆O₂Si*", "doubts": ["Some of these results are doubtful; see the notes after them."], "top_eV": {"r²SCAN+rVV10": 1.56, "rev-vdW-DF2": 1.5, "optB88-vdW": 1.53, "spread": "0.06 eV (4%)"}, "reaction_energy_eV": {"r²SCAN+rVV10": 1.3, "rev-vdW-DF2": 1.28, "optB88-vdW": 1.33, "spread": "0.05 eV (4%)"}, "vibrations": "estimated", "notes_on_the_results": {"doubts": ["By r²SCAN+rVV10 at 250 °C its product mostly falls back, so its rate of crossing is an upper limit on its decomposing by this path.", "A stretch of its way has no located saddle, and a higher one may lie there.", "Its top has no imaginary vibration among the atoms that were moved, so it's very flat, or needs more of the face to move.", "In C₅H₁₃O₂Si* → C₃H₇* + C₂H₆O₂Si* nothing was followed to the gas. Its products lie where the path ended, which may be far above their lowest places. So the molecule may decompose nearly as fast as it crosses that top.", "Its molecules also rest on the face by a fully bonded N, O or S. Scissions at that atom weren't searched, so the layer may go far sooner than this."]}}, "notes_on_the_results": {"doubts": ["The program warned of the cell with 4 molecules (density in vacuum)."]}}, "Si₃N₄": {"no_layer": "No layer was built, since by r²SCAN+rVV10 the whole molecule leaves within a second even at 100 °C, and no reaction that was found would leave a lasting product within an hour at 1 kPa and up to 400 °C."}}, "precursor_on_a_full_layer": {"W(110)": {"note": "These take the layer as given, though r²SCAN+rVV10 doesn't show it to stay at 350 °C.", "cell": "1.48 nm², with 159 atoms in the slab and its layer, 2×2 k-points and a cutoff of 540 eV", "doubts": ["Some of these results are doubtful; see the notes after them."], "whole_molecule": {"held_by": "no bond or hydrogen bond, going by distances", "shortest_distances_Å": {"its H to an inhibitor's H": 2.02}, "height_of_its_Hf_above_the_undisturbed_layer's_highest_heavy_atom_Å": 1.0, "bader_charge_of_the_bound_molecule_e": 0.01, "binding_energy_eV": {"r²SCAN+rVV10": -0.89, "rev-vdW-DF2": -0.74, "optB88-vdW": -1.1, "spread": "0.36 eV (40%)"}, "vibrations": "estimated", "desorption": {"log10_prefactor_per_second_at_250_C": 19.1, "log10_rate_constant_per_second": {"r²SCAN+rVV10": [9.8, 11.6, 12.8], "rev-vdW-DF2": [11.7, "at once", "at once"], "optB88-vdW": [7.4, 9.6, 11.1], "spread": [4.3, null, null]}}}, "fastest_reaction_by_r²SCAN+rVV10_at_250_C": {"equation": "Hf(NMe₂)₄ → C₈H₂₃HfN₄* + H*, by C–H scission", "doubts": ["Some of these results are doubtful; see the notes after them."], "sort": "scission of one of its C–H bonds", "lengths_at_its_top_Å": {"C–H, parting": 1.59}, "barrier_eV": {"r²SCAN+rVV10": 1.41, "rev-vdW-DF2": 1.51, "optB88-vdW": 1.54, "spread": "0.13 eV (9%)"}, "top_eV": {"r²SCAN+rVV10": 0.51, "rev-vdW-DF2": 0.78, "optB88-vdW": 0.45, "spread": "0.33 eV (65%)"}, "vibrations": "estimated", "log10_prefactor_per_second_at_250_C": 10.4, "notes_on_the_results": {"doubts": ["By r²SCAN+rVV10 at 250 °C its H could return within a second, so its rate holds only if that H is carried off.", "Its saddle wasn't followed down to the reactants and the products.", "The search moved inhibitors by up to 2.5 Å across the face, and the energies include that. No barrier to those moves was calculated, so the layer may block more than this shows."]}}, "log10_rate_of_the_fastest_reaction_per_site_per_second": {"r²SCAN+rVV10": [-9.7, -8.8, -8.1], "rev-vdW-DF2": [-12.8, -11.3, -10.3], "optB88-vdW": [-8.8, -8.1, -7.6], "spread": [4.0, 3.2, 2.7]}, "other_reactions": [{"equation": "Hf(NMe₂)₄ → Hf(NMe₂)₃* + NMe₂*", "doubts": ["Some of these results are doubtful; see the notes after them."], "r²SCAN+rVV10": {"top_eV": 0.8}, "notes_on_the_results": {"doubts": ["At 250 °C its product mostly falls back.", "The search moved inhibitors by up to 2.8 Å across the face, and the energies include that. No barrier to those moves was calculated, so the layer may block more than this shows."]}}, {"equation": "[CH₂O]* + Hf(NMe₂)₄ → NMe₂* + [CH₂O]Hf(NMe₂)₃*, where the inhibitor's group is in square brackets", "doubts": ["Some of these results are doubtful; see the notes after them."], "r²SCAN+rVV10": {"top_eV": 1.34}, "notes_on_the_results": {"doubts": ["At 250 °C its product mostly falls back.", "Its saddle wasn't followed down to the reactants and the products."]}}], "notes_on_the_results": {"doubts": ["The search moved inhibitors by up to 2.4 Å across the face, and the energies include that. No barrier to those moves was calculated, so the layer may block more than this shows."]}}}, "precursor_on_a_layer_with_one_molecule_missing": {"W(110)": {"note": "These take the layer as given, though r²SCAN+rVV10 doesn't show it to stay at 350 °C.", "cell": "1.48 nm², with 134 atoms in the slab and its layer, 2×2 k-points and a cutoff of 540 eV", "not_searched": ["No further reaction was searched, since in the learned potential the precursor reacts freely with the face itself."], "whole_molecule": {"held_by": "bonding of its Hf to an inhibitor's O and bonding of its N to the face's W", "shortest_distances_Å": {"its N to the face's W": 2.31, "its Hf to an inhibitor's O": 2.3}, "height_of_its_Hf_above_the_undisturbed_layer's_highest_heavy_atom_Å": -1.4, "bader_charge_of_the_bound_molecule_e": -0.02, "binding_energy_eV": {"r²SCAN+rVV10": -1.97, "rev-vdW-DF2": -1.56, "optB88-vdW": -1.9, "spread": "0.41 eV (21%)"}, "vibrations": "estimated", "desorption": {"log10_prefactor_per_second_at_250_C": 23.6, "log10_rate_constant_per_second": {"r²SCAN+rVV10": [0.1, 4.6, 7.6], "rev-vdW-DF2": [5.0, 8.6, 11.0], "optB88-vdW": [1.0, 5.3, 8.2], "spread": [4.9, 4.0, 3.4]}}}, "fastest_reaction_by_r²SCAN+rVV10_at_250_C": {"equation": "Hf(NMe₂)₄ → C₈H₂₃HfN₄* + H*, by C–H scission", "sort": "scission of one of its C–H bonds", "lengths_at_its_top_Å": {"C–H, parting": 1.47}, "barrier_eV": {"r²SCAN+rVV10": 0.39, "rev-vdW-DF2": 0.39, "optB88-vdW": 0.46, "spread": "0.07 eV (18%)"}, "top_eV": {"r²SCAN+rVV10": -1.58, "rev-vdW-DF2": -1.17, "optB88-vdW": -1.43, "spread": "0.41 eV (26%)"}, "reaction_energy_eV": {"r²SCAN+rVV10": -3.08, "rev-vdW-DF2": -2.47, "optB88-vdW": -2.65, "spread": "0.61 eV (20%)"}, "vibrations": "estimated", "log10_prefactor_per_second_at_250_C": 13.1, "notes_on_the_results": {"doubts": ["The search met a form of the layer that lies 0.20 eV below the one that it was given, and its energies count from that."]}}, "log10_rate_of_the_fastest_reaction_per_site_per_second": {"r²SCAN+rVV10": [4.1, 4.1, 4.0], "rev-vdW-DF2": [4.1, 4.1, 3.3], "optB88-vdW": [4.1, 4.1, 4.0], "spread": [0.0, 0.0, 0.7]}, "notes_on_the_results": {"doubts": ["The search met a form of the layer that lies 0.20 eV below the one that it was given, and its energies count from that."]}}}, "comparison": {"about": "These are calculated steps on ideal slabs, and no forecast of whether or where a film grows, even where the methods agree. A rule that we built on such steps called 22 of 50 published cases of selective deposition rightly (44%), where always saying “no selectivity” gets 25. What follows comes from the same states as the rates above. The precursor's uptake is how often an empty site gains it for at least a second. Where the bound molecule stays that long, every collision is assumed to count, less any that a calculated saddle before that state turns back. Otherwise it's the collisions times the chance of its likeliest reaction that leaves its central atom there. It has a range where a product can fall back or carry that atom off, or where the whole molecule, if it ignored its neighbours, would fill most sites but leaves within a second, as the further step that uses that state up takes a second or no time. Where r²SCAN+rVV10 has a by-product leave within that second, its calculated exit is the further step, and gives no range. By our own criterion the inhibitor stays where a lone molecule takes the layer's form within 100 s at 100 Pa, and then can't return to the gas within a second. A form that loses an H to a metal, or an acidic one to a bare metallic nitride's N or a metal's adsorbed O (whose hop to the metal is assumed), stays instead unless it's over 0.2 eV uphill in free energy, with that H adsorbed or gone as H₂ at 0.1 Pa, and always where we lack the H's energy. The layer is then taken to be complete, unless heat removes one of its molecules, or takes one over the top of a scission on a metal (other than a β hydrogen's), within a second, which may only thin it, and the precursor then has no rate. Nor has it where a form that wouldn't last crosses such a top, or loses one of two fragments other than H, sooner than it returns to the gas. Otherwise, where no form stays the surface is taken to be clean, though a few molecules may still break there, and where only another form does, whose layer wasn't calculated, the precursor has no rate. A layer is full by our own cut-off on what a further molecule gains, and a missing molecule's site is as it was before the inhibitor came. Further bonds, cross-links and reactions of a molecule's leftover ligands are left out, and only a few sorts of loss were searched. A form that has given off a by-product is assumed not to return, though on a hydroxylated oxide it might, by taking a neighbouring OH's proton.", "the_inhibitor's_fate": {"W(110)": {"note": "These leave out a possible way of decomposing, which wasn't searched.", "r²SCAN+rVV10": ["stays unless it decomposes", "stays unless it decomposes", "may decompose"], "rev-vdW-DF2": ["stays unless it decomposes", "stays unless it decomposes", "may decompose"], "optB88-vdW": ["stays unless it decomposes", "stays unless it decomposes", "may decompose"]}, "Si₃N₄": {"r²SCAN+rVV10": ["reacts too slowly to stay", "reacts too slowly to stay", "reacts too slowly to stay"], "rev-vdW-DF2": ["reacts too slowly to stay", "reacts too slowly to stay", "reacts too slowly to stay"], "optB88-vdW": ["reacts too slowly to stay", "reacts too slowly to stay", "reacts too slowly to stay"], "HSE06-D3(BJ)": ["reacts too slowly to stay", "reacts too slowly to stay", "reacts too slowly to stay"], "ωB97M-V": ["reacts too slowly to stay", "reacts too slowly to stay", "reacts too slowly to stay"]}}, "log10_of_the_precursor's_uptake_on_W(110)_over_that_on_Si₃N₄": {"without the inhibitor": {"r²SCAN+rVV10": [0.8, 2.3, 3.5], "rev-vdW-DF2": [3.5, 4.9, 5.8], "optB88-vdW": [0.3, 1.9, 3.3], "spread": [3.2, 3.0, 2.5]}}, "at_250_C": {"the inhibitor": "By r²SCAN+rVV10, on W(110) the inhibitor stays unless it decomposes, and on Si₃N₄ it reacts too slowly to stay. On W(110) heat breaks up a better-held molecule of the layer in very roughly 10^2 s (C₅H₁₃O₂Si* → C₃H₇* + C₂H₆O₂Si*, +1.3 eV), though its fragments lie so high, where its path ended, that they would nearly always rejoin. What that leaves can differ from the calculated gap. On W(110) the layer may decompose far sooner than calculated, by a scission that wasn't searched. On W(110) each of its molecules keeps a reactive group on its Si, whose further reactions are left out. On W(110) no rate is given for the layer's loss by H₂O.", "without the inhibitor": "By r²SCAN+rVV10, on W(110) the precursor binds by 4.0 eV and stays, and is assumed to be taken up at every collision, which is an upper limit, as any barrier on its way in is left out. On Si₃N₄ the precursor is taken up by reacting (N–H* + Hf(NMe₂)₄ → N–Hf(NMe₂)₃* + HNMe₂), at about 10^2 s⁻¹. Its calculated uptake is at least tenfold faster on W(110) by all 3 methods. It's over 1 s⁻¹ on both by r²SCAN+rVV10 and optB88-vdW."}}, "run_times": {"about": "Measured hours of all the calculations that this pair draws on, most of which other records share. A card is a GPU.", "programs": ["dft", "dft", "PET-MAD-S 1.6.0", "simple-dftd3 1.7"], "r²SCAN+rVV10": {"core_hours": 1816.86}, "rev-vdW-DF2": {"core_hours": 160.58}, "optB88-vdW": {"core_hours": 167.95}, "HSE06-D3(BJ)": {"core_hours": 0.09, "card_hours": 0.08}, "ωB97M-V": {"core_hours": 0.22, "card_hours": 0.14}, "searches, and other runs": {"core_hours": 586.74, "card_hours": 0.18}}}